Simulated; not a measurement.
{"material": "ScCu₂Ga on c-BN(001)", "family": "contacts to nitride semiconductors", "design": {"semiconductor": "c-BN", "face": "(001)", "contact": "ScCu2Ga"}, "name": "ScCu₂Ga on c-BN(001)", "semiconductor": "c-BN", "semiconductor_face": "(001)", "contact": "ScCu2Ga", "contact_structure": "relaxed from COD 1524876", "contact_space_group": "Fm-3m", "spin": "none, so any magnetic order is left out", "terminating_element": null, "segregated_element": null, "method": "Periodic cells of alternating semiconductor and contact, each with two interfaces and its own orientation of the contact, which takes the strain. The learned potential PET-MAD chose each cell's endings and arrangement. Our DFT code then relaxed all but the semiconductor's middle in r²SCAN (PAW, 480 eV). A barrier joins r²SCAN's Fermi level to the bulk's HSE06 band edges through the electrostatic potential in that middle, with spin–orbit coupling in the valence edge. It and the interface energy are means of the cell's two interfaces. The interface energy is against the bulk semiconductor and the strained contact, whose strain energy is the learned potential's, at the chemical potentials given, which are in the middle of any range that is left free, and against the pure element for any added atoms. That with no reservoir has each cell at the potentials that favour it least, of those that the two crystals allow. A relaxation has settled once its forces are under 0.12 eV/Å and the next step promises under 0.03 eV, or once they are under 0.35 eV/Å and two steps have gained under 0.03 eV.", "check_against_measurements": {"summary": "This method failed its comparison with measurements on such contacts. Against published electron barriers of 13 contacts on GaN and AlN, it was 1.16 eV off (root mean square), though studies of n-type and p-type layers differ by more than that among themselves. Within one study, the difference between two contacts was 1.00 eV off, which is worse than the 0.42 eV of predicting none. AlGaN₂, BN, most compounds and interface energies are unchecked. That comparison came before the search was made to favour stoichiometric faces, and a rerun of most of its cases was still worse than predicting none. The calculated gaps of GaN and AlN are 3.15 and 5.61 eV, against a measured 3.43 (Liu et al., MRS Proceedings) and 6.02 (Physical Review B 82, 075208, 2010). So these values are this method's, and aren't known to be a real contact's.", "properties": {}}, "notes": ["with one cell, the barrier is that of the arrangement found, and another search could give a different one", "every interface is clean and at 0 K; the search lets the outer 3 to 4 Å of each crystal mix, which for a reactive metal can take up most or all of the contact, as that may be only 11 Å thick", "the search is short and can miss the lowest arrangement, and the barriers have no image lowering or band bending", "the k-mesh is shifted to leave out the zone's centre, so states at a band's very edge aren't sampled; a negative barrier means that the Fermi level lies in the band, and its size is rough", "VASP supplied the band edges' small steps from the k-mesh to the true extrema, and the spin–orbit shift", "in choosing the cells, any more or less N than a stoichiometric face has was priced at whichever end of the semiconductor's range of chemical potentials favours it least"], "electron_barrier_eV": 3.15, "hole_barrier_eV": 2.63, "hse06_band_gap_eV": 5.78, "interface_energy_J_per_m2": 3.1, "interface_energy_with_no_reservoir_J_per_m2": 3.69, "values_are": "means over the cells", "cells_without_a_result": 0, "barrier_standard_error_eV": 0.27, "barrier_standard_error_is": "from the 0.27 eV by which such a contact's cells usually scatter", "chemical_potentials_against_the_elements_eV": {"B": -1.32, "N": -1.32, "Sc": -0.55, "Cu": -0.27, "Ga": -0.55}, "cells": [{"contact_face": "(100)", "contact_strains_percent": [-6.8, -6.8], "area_angstrom2": 32.6, "formula": "B55Cu16Ga10N56Sc10", "electron_barrier_eV": 3.15, "hole_barrier_eV": 2.63, "interface_energy_J_per_m2": 3.1, "k_mesh": [6, 6, 1], "largest_force_eV_per_angstrom": 0.328, "relaxation_settled": true, "thickest_mixed_layer_angstrom": 0.0, "contact_atoms": 36, "contact_atoms_over_3.6_angstrom_from_the_semiconductors": 24, "structure_from_the_learned_potential": {"lattice_angstrom": [[2.555, 5.11, 0.0], [-5.11, 2.555, 0.0], [-1.882, 0.473, 36.911]], "species": ["Cu", "Cu", "Cu", "Cu", "Ga", "Sc", "Sc", "Ga", "N", "N", "N", "B", "B", "B", "B", "B", "N", "N", "N", "N", "N", "B", "B", "B", "B", "B", "N", "N", "N", "N", "N", "B", "B", "B", "B", "B", "N", "N", "N", "N", "N", "B", "B", "B", "B", "B", "N", "N", "N", "N", "N", "B", "B", "B", "B", "B", "N", "N", "N", "N", "N", "B", "B", "B", "B", "B", "N", "N", "N", "N", "N", "B", "B", "B", "B", "B", "N", "N", "N", "N", "N", "B", "B", "B", "B", "B", "N", "N", "N", "N", "N", "B", "B", "B", "B", "B", "N", "N", "N", "N", "N", "B", "B", "B", "B", "B", "N", "N", "N", "N", "N", "B", "B", "B", "B", "B", "N", "N", "N", "Ga", "Sc", "Sc", "Ga", "Cu", "Cu", "Cu", "Cu", "Sc", "Ga", "Sc", "Ga", "Cu", "Cu", "Cu", "Cu", "Sc", "Ga", "Sc", "Ga", "Cu", "Cu", "Cu", "Cu", "Sc", "Ga", "Sc", "Ga"], "cartesian_positions_angstrom": [[-0.162, 5.834, -13.375], [-1.362, 3.473, -13.364], [-3.586, 4.757, -13.184], [-2.562, 6.952, -13.077], [-0.461, 1.537, -11.898], [-3.204, 2.665, -11.373], [-0.372, 4.442, -11.077], [-3.047, 5.766, -10.92], [0.046, 1.232, -9.983], [-2.387, 4.005, -9.94], [-0.053, 6.292, -9.934], [-1.235, 1.238, -9.126], [-3.804, 3.88, -9.103], [0.888, 3.83, -8.987], [-1.185, 3.865, -8.924], [-0.993, 6.381, -8.848], [-3.823, 2.555, -8.147], [1.264, 5.098, -8.145], [1.243, 2.563, -8.131], [-1.277, 2.544, -8.117], [-1.275, 5.152, -8.051], [2.546, 5.089, -7.236], [-2.575, 5.139, -7.207], [-0.016, 2.534, -7.208], [-2.53, 2.565, -7.201], [0.024, 5.123, -7.167], [-2.562, 3.842, -6.323], [0.002, 1.262, -6.328], [-2.556, 6.396, -6.31], [-0.003, 3.83, -6.311], [-2.537, 1.288, -6.3], [-3.836, 3.831, -5.41], [-1.278, 3.83, -5.405], [1.277, 3.828, -5.403], [-1.273, 6.389, -5.402], [-1.265, 1.276, -5.402], [-3.832, 5.107, -4.516], [-1.278, 2.552, -4.517], [-1.282, 5.107, -4.515], [-3.837, 2.555, -4.515], [1.276, 5.108, -4.508], [-0.004, 5.107, -3.602], [-2.554, 2.557, -3.609], [-2.56, 5.109, -3.605], [0.0, 0.001, -3.6], [-0.001, 2.556, -3.611], [0.0, 6.387, -2.71], [-2.555, 3.832, -2.71], [-2.555, 6.387, -2.71], [0.0, 1.278, -2.71], [0.0, 3.832, -2.71], [1.278, 3.832, -1.807], [-1.278, 1.278, -1.807], [-1.278, 3.832, -1.807], [-1.278, 6.387, -1.807], [-3.832, 3.832, -1.807], [1.278, 5.11, -0.903], [-1.278, 2.555, -0.903], [-1.278, 5.11, -0.903], [-3.832, 2.555, -0.903], [-3.832, 5.11, -0.903], [-2.555, 5.11, 0.0], [0.0, 0.0, 0.0], [0.0, 2.555, 0.0], [0.0, 5.11, 0.0], [-2.555, 2.555, 0.0], [-2.555, 6.387, 0.903], [0.0, 1.278, 0.903], [0.0, 3.832, 0.903], [0.0, 6.387, 0.903], [-2.555, 3.832, 0.903], [-1.278, 3.832, 1.807], [-1.278, 6.387, 1.807], [-3.832, 3.832, 1.807], [1.278, 3.832, 1.807], [-1.278, 1.278, 1.807], [-1.278, 5.11, 2.71], [-3.832, 2.555, 2.71], [-3.832, 5.11, 2.71], [1.278, 5.11, 2.71], [-1.278, 2.555, 2.71], [0.003, 2.556, 3.612], [-0.001, 5.105, 3.61], [-2.557, 2.556, 3.611], [-2.555, 5.107, 3.607], [0.002, -0.002, 3.608], [-2.553, 6.382, 4.517], [-2.558, 3.833, 4.519], [-2.554, 1.276, 4.52], [-0.003, 3.832, 4.515], [0.003, 1.273, 4.511], [1.274, 3.82, 5.404], [-1.267, 1.28, 5.406], [-1.278, 3.843, 5.409], [-1.275, 6.39, 5.414], [-3.839, 3.84, 5.415], [1.286, 5.094, 6.302], [-1.277, 5.117, 6.322], [-1.268, 2.564, 6.314], [-3.829, 2.565, 6.328], [1.264, 2.555, 6.335], [0.015, 5.094, 7.173], [-2.549, 7.64, 7.205], [-2.529, 2.58, 7.204], [-2.575, 5.13, 7.212], [-0.019, 2.567, 7.239], [-2.51, 1.285, 8.063], [-2.573, 6.387, 8.125], [-0.017, 3.849, 8.15], [-2.551, 3.869, 8.139], [0.0, 1.268, 8.151], [-1.282, 0.992, 8.858], [-1.247, 6.3, 8.928], [-1.284, 4.22, 8.994], [-3.789, 3.805, 9.113], [1.235, 3.785, 9.131], [1.185, 5.155, 9.937], [-3.66, 2.389, 9.944], [1.231, 2.509, 9.99], [-1.903, 3.044, 10.926], [-0.668, 5.482, 11.082], [0.109, 0.654, 11.377], [-3.58, 5.581, 11.903], [-0.713, 2.56, 13.09], [-2.909, 3.594, 13.189], [-1.641, 6.482, 13.367], [0.728, 5.284, 13.374], [1.337, 3.094, 14.742], [-1.17, 4.438, 15.055], [-2.408, 1.906, 15.275], [0.108, 0.578, 15.07], [-1.993, 6.264, 16.698], [0.796, 4.868, 16.718], [-0.336, 2.562, 16.767], [-3.152, 3.968, 16.746], [0.113, 0.562, 18.455], [-2.45, 1.857, 18.206], [-1.183, 4.421, 18.465], [1.379, 3.135, 18.708], [-3.034, 3.587, 20.213], [-0.732, 2.425, 20.16], [0.678, 5.25, 20.154], [-1.63, 6.386, 20.212], [1.327, 3.175, 21.639], [-1.202, 4.414, 21.853], [-2.41, 1.813, 22.178], [0.102, 0.584, 21.855]]}, "structure_relaxed_in_r2scan": {"lattice_angstrom": [[2.555, 5.11, 0.0], [-5.11, 2.555, 0.0], [-2.136, 0.476, 37.009]], "species": ["Cu", "Cu", "Cu", "Cu", "Ga", "Sc", "Sc", "Ga", "N", "N", "N", "B", "B", "B", "B", "B", "N", "N", "N", "N", "N", "B", "B", "B", "B", "B", "N", "N", "N", "N", "N", "B", "B", "B", "B", "B", "N", "N", "N", "N", "N", "B", "B", "B", "B", "B", "N", "N", "N", "N", "N", "B", "B", "B", "B", "B", "N", "N", "N", "N", "N", "B", "B", "B", "B", "B", "N", "N", "N", "N", "N", "B", "B", "B", "B", "B", "N", "N", "N", "N", "N", "B", "B", "B", "B", "B", "N", "N", "N", "N", "N", "B", "B", "B", "B", "B", "N", "N", "N", "N", "N", "B", "B", "B", "B", "B", "N", "N", "N", "N", "N", "B", "B", "B", "B", "B", "N", "N", "N", "Ga", "Sc", "Sc", "Ga", "Cu", "Cu", "Cu", "Cu", "Sc", "Ga", "Sc", "Ga", "Cu", "Cu", "Cu", "Cu", "Sc", "Ga", "Sc", "Ga", "Cu", "Cu", "Cu", "Cu", "Sc", "Ga", "Sc", "Ga"], "cartesian_positions_angstrom": [[0.088, 5.774, -13.382], [-1.228, 3.38, -13.38], [-3.405, 4.675, -13.185], [-2.449, 6.875, -13.074], [-0.363, 1.504, -11.913], [-3.113, 2.601, -11.388], [-0.405, 4.461, -11.036], [-2.98, 5.818, -10.879], [0.038, 1.242, -10.001], [-2.388, 4.009, -9.962], [-0.029, 6.3, -9.911], [-1.229, 1.243, -9.132], [-3.817, 3.881, -9.128], [0.957, 3.83, -9.013], [-1.22, 3.858, -8.926], [-1.013, 6.378, -8.87], [-3.827, 2.557, -8.164], [1.256, 5.102, -8.147], [1.241, 2.564, -8.151], [-1.279, 2.551, -8.121], [-1.293, 5.144, -8.068], [2.54, 5.097, -7.255], [-2.588, 5.138, -7.226], [-0.014, 2.535, -7.229], [-2.539, 2.567, -7.221], [0.009, 5.121, -7.182], [-2.567, 3.845, -6.328], [-0.009, 1.269, -6.326], [-2.57, 6.395, -6.32], [-0.007, 3.828, -6.309], [-2.554, 1.29, -6.306], [-3.84, 3.825, -5.424], [-1.286, 3.836, -5.414], [1.269, 3.832, -5.412], [-1.286, 6.392, -5.42], [-1.28, 1.277, -5.413], [-3.835, 5.106, -4.515], [-1.277, 2.554, -4.512], [-1.282, 5.117, -4.515], [-3.836, 2.551, -4.516], [1.272, 5.11, -4.511], [-0.003, 5.11, -3.61], [-2.558, 2.556, -3.613], [-2.557, 5.109, -3.613], [-0.003, 0.001, -3.612], [0.0, 2.556, -3.612], [0.0, 6.387, -2.71], [-2.555, 3.832, -2.71], [-2.555, 6.387, -2.71], [0.0, 1.278, -2.71], [0.0, 3.832, -2.71], [1.278, 3.832, -1.807], [-1.278, 1.278, -1.807], [-1.278, 3.832, -1.807], [-1.278, 6.387, -1.807], [-3.832, 3.832, -1.807], [1.278, 5.11, -0.903], [-1.278, 2.555, -0.903], [-1.278, 5.11, -0.903], [-3.832, 2.555, -0.903], [-3.832, 5.11, -0.903], [-2.555, 5.11, 0.0], [0.0, 0.0, 0.0], [0.0, 2.555, 0.0], [0.0, 5.11, 0.0], [-2.555, 2.555, 0.0], [-2.555, 6.387, 0.903], [0.0, 1.278, 0.903], [0.0, 3.832, 0.903], [0.0, 6.387, 0.903], [-2.555, 3.832, 0.903], [-1.278, 3.832, 1.807], [-1.278, 6.387, 1.807], [-3.832, 3.832, 1.807], [1.278, 3.832, 1.807], [-1.278, 1.278, 1.807], [-1.278, 5.11, 2.71], [-3.832, 2.555, 2.71], [-3.832, 5.11, 2.71], [1.278, 5.11, 2.71], [-1.278, 2.555, 2.71], [0.001, 2.554, 3.61], [0.001, 5.108, 3.61], [-2.555, 2.552, 3.611], [-2.553, 5.109, 3.61], [0.002, -0.001, 3.61], [-2.558, 6.386, 4.511], [-2.557, 3.832, 4.512], [-2.552, 1.279, 4.516], [-0.001, 3.833, 4.51], [-0.002, 1.278, 4.514], [1.277, 3.825, 5.412], [-1.273, 1.283, 5.417], [-1.277, 3.832, 5.412], [-1.277, 6.388, 5.413], [-3.837, 3.832, 5.423], [1.284, 5.103, 6.299], [-1.28, 5.11, 6.308], [-1.271, 2.565, 6.321], [-3.821, 2.559, 6.327], [1.27, 2.556, 6.326], [0.011, 5.095, 7.182], [-2.547, 7.648, 7.216], [-2.529, 2.584, 7.225], [-2.574, 5.123, 7.23], [-0.011, 2.564, 7.252], [-2.521, 1.289, 8.066], [-2.559, 6.392, 8.121], [-0.012, 3.847, 8.144], [-2.543, 3.865, 8.148], [0.005, 1.27, 8.163], [-1.286, 1.013, 8.869], [-1.251, 6.336, 8.925], [-1.28, 4.155, 9.008], [-3.778, 3.823, 9.122], [1.243, 3.786, 9.128], [1.192, 5.139, 9.911], [-3.654, 2.393, 9.96], [1.24, 2.522, 9.998], [-1.851, 2.982, 10.881], [-0.657, 5.505, 11.035], [0.061, 0.609, 11.369], [-3.598, 5.538, 11.9], [-0.766, 2.511, 13.073], [-2.97, 3.503, 13.182], [-1.688, 6.427, 13.362], [0.687, 5.167, 13.373], [1.308, 3.015, 14.765], [-1.189, 4.35, 15.126], [-2.443, 1.817, 15.263], [0.086, 0.496, 15.15], [-1.998, 6.197, 16.725], [0.772, 4.811, 16.753], [-0.385, 2.477, 16.788], [-3.164, 3.873, 16.77], [0.091, 0.498, 18.492], [-2.472, 1.784, 18.308], [-1.198, 4.346, 18.482], [1.366, 3.066, 18.674], [-3.054, 3.561, 20.246], [-0.724, 2.383, 20.195], [0.656, 5.156, 20.196], [-1.676, 6.299, 20.234], [1.299, 3.109, 21.738], [-1.23, 4.358, 21.864], [-2.439, 1.748, 22.206], [0.083, 0.516, 21.802]]}}], "notes_on_the_results": {"notes": ["the search could add or remove atoms at the chemical potentials given, as if from a reservoir, and the interface energy includes what that gained; had the two crystals been their only source, with pure elements left over, the same cells would give 3.69 J/m², or less if those elements reacted in turn"]}, "run_times": ["structure search with the learned potential PET-MAD (147 atoms): 1,141 s on 16 vCPUs (AMD EPYC).", "r²SCAN relaxation in our DFT code (147 atoms): 157 s on 16 vCPUs (Intel Xeon).", "r²SCAN single point in our DFT code (147 atoms): 1,014 s on 16 vCPUs (Intel Xeon)."]}